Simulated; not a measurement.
{"formula": "Ba6Ca2Ru3TaO18", "space_group": "P3m1", "property": "magnetic ordering temperature, exchange couplings and magnons", "method": {"name": "r²SCAN linear response, with a classical Monte Carlo", "program": "The DFT code and UppASD 6.0.2", "known_error": "On insulators it came within a fifth of the measured ordering temperature for 10 of 16 in our first test, but within a quarter for only 3 of 11 in a second, where it gave 0.5 to 5 times the measured one."}, "notes": ["These values belong to the calculated collinear order, which may well not be the real one, and another order would have others.", "The spins are turned slightly, with all the electrons free to relax, and the energy is mapped on E = −Σ J e·e over pairs of unit vectors, so a positive J favours parallel spins.", "The response is on a k-mesh of 25 points, with 612 empty bands and a smearing of 0.05 eV.", "The model leaves out anisotropy, which can hold a collinear order against a small gain.", "The Curie–Weiss temperature is much rougher than an ordering temperature, and can have the wrong sign where couplings compete.", "A coupling's neighbours are the number of such pairs that an atom of its first site has, on average.", "With the same couplings, quantum spins S would have mean-field and Curie–Weiss temperatures (S + 1)/S times as large as these classical ones.", "An element's sites are numbered as they come in the structure.", "The values leave out spin–orbit coupling.", "The remaining notes are on the crystal's structure and ground state.", "The magnetic orders were compared without spin–orbit coupling, which is strong on Ru, and can change which is lowest.", "r²SCAN can choose the wrong magnetic order, or give one to a crystal that really has none."], "caution": "The crystal's structure or ground state is in some doubt; see the notes after the results.", "values": {"neel_temperature_K": null, "mean_field_temperature_K": null, "curie_weiss_temperature_K": -283, "model_keeps_the_order": false, "magnon_bandwidth_meV": null, "mean_spins_with_what_they_induce_μB": {"Ru1": 2.77, "Ru2": 2.81, "Ru3": 2.92}, "chief_couplings": [{"pair": "Ru1–Ru2", "distance_Å": 2.68, "neighbours": 1, "spins": "opposed", "J_meV": -58.7}, {"pair": "Ru1–Ru3", "distance_Å": 5.74, "neighbours": 3, "spins": "67% opposed", "J_meV": -10.3}, {"pair": "Ru1–Ru1", "distance_Å": 5.93, "neighbours": 6, "spins": "67% opposed", "J_meV": -2.2}, {"pair": "Ru2–Ru2", "distance_Å": 5.93, "neighbours": 6, "spins": "67% opposed", "J_meV": -2.4}, {"pair": "Ru3–Ru3", "distance_Å": 5.93, "neighbours": 6, "spins": "67% opposed", "J_meV": -2.7}, {"pair": "Ru2–Ru3", "distance_Å": 8.18, "neighbours": 3, "spins": "67% opposed", "J_meV": -0.14}]}, "structure": {"cell": {"a": 5.929, "c": 14.713}, "sites": [["Ba", "1a", 0, 0, 0], ["Ba", "1a", 0, 0, 0.4952], ["Ba", "1b", "1/3", "2/3", 0.1462], ["Ba", "1b", "1/3", "2/3", 0.8367], ["Ba", "1c", "2/3", "1/3", 0.3378], ["Ba", "1c", "2/3", "1/3", 0.64], ["Ca", "1a", 0, 0, 0.2488], ["Ca", "1a", 0, 0, 0.7458], ["Ru", "1b", "1/3", "2/3", 0.4065], ["Ru", "1b", "1/3", "2/3", 0.5884], ["Ru", "1c", "2/3", "1/3", 0.0931], ["Ta", "1c", "2/3", "1/3", 0.903], ["O", "3d", 0.1775, 0.8225, 0.3398], ["O", "3d", 0.1787, 0.8213, 0.6575], ["O", "3d", 0.4843, 0.5157, 0.4982], ["O", "3d", 0.517, 0.483, 1.0018], ["O", "3d", 0.8218, 0.1782, 0.1614], ["O", "3d", 0.8272, 0.1728, 0.8403]], "relaxed_in": "r²SCAN", "starting_structure": "a calculated one from the Materials Project"}, "ground_state": {"method": "r²SCAN", "program": "dft", "energy_above_hull_meV_per_atom": 10, "magnetic_order": "antiferromagnetic"}, "notes_on_the_results": {"notes": ["In this calculation it is an insulator. The moments on O1 (0.19 μB), O2 (0.18 μB) and O5 (0.18 μB) count as induced, and not as spins.", "All of one atom's couplings add up to: Ru1 +70.3, Ru2 +63.3, Ru3 +12.9 meV. In such a sum each counts as positive where it favours this order. The model fades them out between 7 and 14 Å, and each sum is of the faded ones, though the chief couplings are given whole. Pairs that the crystal's symmetry relates have different couplings in this order, which no Heisenberg model on a rigid lattice would give. The couplings are therefore averaged, and then add up to: Ru1 +74.0, Ru2 +63.5, Ru3 +17.0 meV. In the model, parallel spins lie 63 meV per spin above this order, with the structure held.", "Cooled in UppASD, the model ends in a spiral or canted state, 0.18 meV per spin below this order. That gain is 0.7% of the cooled state's energy. In that state the Ru1–Ru3 pairs at 5.74 Å that are parallel in this order have a mean cosine of −0.89, and the Ru1–Ru3 pairs at 5.74 Å that are opposed in this order have a mean cosine of −0.29. That is for the averaged couplings. With those that were calculated, a small turn lowers this order's energy.", "In a classical Monte Carlo (UppASD) it is disordered even at a twenty-fifth of the 252 K of mean field, so no ordering temperature or magnons are given.", "The remaining notes are on the crystal's structure and ground state.", "Without a U, the gap in r²SCAN of a compound with moments on an open d shell can be several times too narrow."]}, "run_times": {"this_property": ["r²SCAN single point (60 atoms, 25 k-points, spin-polarised, light settings): 56 s on 16 vCPUs (AMD EPYC).", "r²SCAN single point with exchange couplings (60 atoms, 25 k-points, spin-polarised): 20 min on 32 vCPUs (AMD EPYC).", "UppASD, classical Heisenberg Monte Carlo temperature scan with the model's ground state (6 spins and 214 couplings per cell, supercells of some thousands of spins): 19 s on 16 vCPUs (AMD EPYC).", "Together these used 11 vCPU-hours."]}}